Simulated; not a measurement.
{"formula": "(NH4)2FeF5·H2O", "space_group": "Pbcn", "property": "electric field gradients and quadrupole couplings", "method": {"name": "r²SCAN+U+rVV10 (U = 2.5 eV on Fe)", "program": "dft", "known_error": "In our tests on 74 crystals, none a known magnet or with a U, 83 quadrupole couplings lay typically 10% from the measured ones, but small ones can be far off, and in four salts with nearly degenerate d orbitals Fe's Mössbauer splittings were mostly 1.6 to 3 times too large."}, "notes": ["The gradients are for atoms at rest. Vzz is the tensor's principal value of largest size. A coupling is the size of eQVzz/h, for the isotope's tabulated quadrupole moment Q (Stone, IAEA, INDC(NDS)-0833, 2021). A site's number counts its element's sites in the structure's order.", "The gradients are those of the magnetic state, whose order, uneven filling of the orbitals or slight distortion can give a site a gradient or an asymmetry that the structure's symmetry forbids. Where it makes a site's atoms differ, the largest is given. An NQR line leaves out the hyperfine field of that order, which would split it.", "Our tests had no ²H, and no ¹⁴N in a molecule. Where water or a CH₃, NH₃ or NH₄ group turns, a measured coupling is an average, and can be far smaller.", "The remaining notes are on the crystal's structure and ground state.", "In our tests on oxides, the gap in r²SCAN with a U missed measured ones by 0.5 eV on average, and was about as often too wide as too narrow.", "r²SCAN+U+rVV10 can choose the wrong magnetic order, or give one to a crystal that really has none."], "caution": "Some of these results are doubtful; see the notes after them.", "values": {"sites": {"N": {"Vzz_1e21_V_per_m2": 0.45, "asymmetry": 1.0, "isotope": "14N", "quadrupole_coupling_size_MHz": 0.221, "highest_NQR_line_MHz": 0.221}, "H1": {"Vzz_1e21_V_per_m2": 2.87, "asymmetry": 0.15, "isotope": "2H", "quadrupole_coupling_size_MHz": 0.199, "highest_NQR_line_MHz": 0.156}, "H2": {"Vzz_1e21_V_per_m2": 2.72, "asymmetry": 0.01, "isotope": "2H", "quadrupole_coupling_size_MHz": 0.188, "highest_NQR_line_MHz": 0.141}, "H3": {"Vzz_1e21_V_per_m2": 2.72, "asymmetry": 0.02, "isotope": "2H", "quadrupole_coupling_size_MHz": 0.188, "highest_NQR_line_MHz": 0.142}, "H4": {"Vzz_1e21_V_per_m2": 2.91, "asymmetry": 0.02, "isotope": "2H", "quadrupole_coupling_size_MHz": 0.201, "highest_NQR_line_MHz": 0.152}, "H5": {"Vzz_1e21_V_per_m2": 2.93, "asymmetry": 0.01, "isotope": "2H", "quadrupole_coupling_size_MHz": 0.202, "highest_NQR_line_MHz": 0.152}, "Fe": {"Vzz_1e21_V_per_m2": -2.07, "asymmetry": 0.69}, "O": {"Vzz_1e21_V_per_m2": -13.2, "asymmetry": 0.57, "isotope": "17O", "quadrupole_coupling_size_MHz": 8.17, "highest_NQR_line_MHz": 2.32}, "F1": {"Vzz_1e21_V_per_m2": 5.12, "asymmetry": 0.59}, "F2": {"Vzz_1e21_V_per_m2": 6.92, "asymmetry": 0.29}, "F3": {"Vzz_1e21_V_per_m2": 5.01, "asymmetry": 0.49}}}, "structure": {"cell": {"a": 10.607, "b": 8.04, "c": 7.713}, "sites": [["N", "8d", 0.1997, 0.0405, 0.0549], ["H", "8d", -0.025, 0.3788, 0.1484], ["H", "8d", 0.1156, 0.0006, 0.6067], ["H", "8d", 0.185, 0.1371, 0.9691], ["H", "8d", 0.2446, 0.0543, 0.4904], ["H", "8d", 0.2442, 0.415, 0.6531], ["Fe", "4c", 0, 0.6987, 0.25], ["O", "4c", 0, 0.4472, 0.25], ["F", "4c", 0, 0.9389, 0.25], ["F", "8d", 0.066, 0.2912, 0.5188], ["F", "8d", 0.1728, 0.3101, 0.8387]], "relaxed_in": "r²SCAN+U+rVV10 (U = 2.5 eV on Fe)", "starting_structure": "a measured one from the Crystallography Open Database"}, "ground_state": {"method": "r²SCAN+U+rVV10", "program": "dft", "energy_above_hull_meV_per_atom": 0, "magnetic_order": "antiferromagnetic"}, "notes_on_the_results": {"notes": ["By Löwdin's projections, N's p orbital along the axis of Vzz holds 1.41 electrons, and the two across it 1.42 each on average. These counts move charge from anions to cations, so they compare only between sites with like neighbours, and to about 0.03 electron. In our tests an imbalance of under 0.2 electron followed the gradient poorly.", "Where the asymmetry is near 1, Vzz's sign and axis say little."]}, "run_times": {"this_property": ["r²SCAN+U+rVV10 single point with electric field gradients (76 atoms, 72 k-points, spin-polarised): 2.3 min on 16 vCPUs (Intel Xeon).", "r²SCAN+U+rVV10 single point (76 atoms, 72 k-points, spin-polarised): 3.4 min on 16 vCPUs (Intel Xeon).", "Together these used 91 vCPU-minutes."]}}